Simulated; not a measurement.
{"formula": "CaIrZnGe2", "space_group": "I-4m2", "property": "plasma frequency and Fermi velocity", "method": {"name": "r²SCAN", "program": "The DFT code and BoltzTraP2 26.3.1", "known_error": "In our tests on 28 metals, its plasma frequencies missed the measured ones by 13% in the median and were mostly too high, most of all in the magnets Fe and FeSn, at 1.7 and 2.6 times the measured."}, "notes": ["BoltzTraP2 interpolated the bands from 525 irreducible k-points. The sums over the Fermi surface are at 300 K, without spin–orbit coupling. The plasma frequency is Drude's, unscreened. All electrons are taken to have one mean free path λ, which isn't calculated. Correlations that make electrons heavier are left out."], "structure": {"cell": {"a": 4.11, "c": 10.756}, "sites": [["Ca", "2a", 0, 0, 0], ["Ir", "2c", 0, 0.5, 0.25], ["Zn", "2d", 0, 0.5, 0.75], ["Ge", "4e", 0, 0, 0.3816]], "relaxed_in": "r²SCAN", "starting_structure": "a calculated one from the Alexandria database"}, "values": {"plasma_frequency_eV": 4.24, "rms_fermi_velocity_1e5_m_per_s": 5.03, "resistivity_times_mean_free_path_1e-16_ohm_m2": 14.7, "lowest_plasma_frequency_eV": 3.71, "highest_plasma_frequency_eV": 4.48, "resistivity_times_mean_free_path_along_best_axis_1e-16_ohm_m2": 13.0, "resistivity_times_mean_free_path_along_worst_axis_1e-16_ohm_m2": 19.7}, "ground_state": {"method": "r²SCAN", "program": "dft", "energy_above_hull_meV_per_atom": 90, "magnetic_order": "none"}, "notes_on_the_results": {"notes": ["The plasma frequency is 4.48 eV in the ab plane and 3.71 along c, with a root mean square of 4.24. On their own k-mesh, these sums have 0.49 states per eV and atom at the Fermi level.", "The resistivity times λ is 13.0 × 10⁻¹⁶ Ω m² in the ab plane and 19.7 along c, with a harmonic mean of 14.7."]}, "run_times": {"this_property": ["r²SCAN single point with band energies, 4 runs (5 atoms, 512 k-points): from 20 s (bands at 89 k-points) to 44 s (bands at 320 k-points) on 4 vCPUs (Intel Xeon), summing to 2.2 min.", "r²SCAN single point with band energies (5 atoms, 512 k-points, bands at 525 k-points): 9 s on 16 vCPUs (AMD EPYC).", "BoltzTraP2, band interpolation and Boltzmann transport, 3 runs (5 atoms, 4 bands): from 9 s (89 irreducible k-points) to 10 s (525 irreducible k-points) on 4 vCPUs (AMD EPYC), summing to 29 s.", "Together these used 13 vCPU-minutes."]}}